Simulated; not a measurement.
{"formula": "LaBiS3", "space_group": "P2_1/m", "property": "orbital make-up of the electronic states", "method": {"name": "r²SCAN+rVV10, with Löwdin's projections of the states", "program": "our DFT code", "known_error": "In our tests on 61 crystals, our DFT code and VASP agreed within 0.05 eV on a centre and 1 point on a share nine times in ten, but another choice of orbitals often changes a share by 10 to 60% of itself, and typically moves a centre by 0.1 eV, or by 0.3 for an early metal's d and 0.7 for a metal's p."}, "notes": ["Our DFT code projects the states on free atoms' orbitals, made orthogonal by Löwdin's method, and our own script averages over energy, so counts and shares are approximate.", "A shell's centre is the mean energy of the middle 80% of its filled states, over all its element's atoms, and its marks are the means around their 10% and 90% points. Its count includes its share of the bonds, so a formally empty shell has one too.", "Energies are from the valence-band top, and states are counted down to −12 eV, or −17 for La 5d, Bi 6s, Bi 6p and S 3p. A shell may have gaps between its marks, so its centre is a mean and needn't be a level. Weight in a distant band can pull a mark far out, and the centre too.", "The shares of the highest filled and the lowest empty state are means over any states that are degenerate with them. Those within 0.3 eV can differ, since a flatter band nearby can outweigh that state.", "The rest of the states lies in shells that aren't named, such as most elements' outer s, or in no orbital, as between the atoms. Most metals' empty p shells aren't projected on, so their neighbours' counts and shares take in part of that weight.", "The d shell of La is wide enough to take in part of the neighbours' states, so its weight in the filled states can be too high.", "The f shell of La is empty in the free atom, so its count is mixed in from other states, and its weight in the filled states depends much on the projection.", "r²SCAN puts the empty f levels of La too low, so their share of the lowest empty states can be too high.", "These states are calculated without spin–orbit coupling, which would split Bi 6p.", "The remaining notes are on the crystal's structure and ground state.", "Without spin–orbit coupling, the gap in r²SCAN+rVV10 of a compound of Pb, Bi or Po can be far wider than the real one, as it is in PbTe and Bi₂Te₃.", "With spin–orbit coupling a gap in r²SCAN+rVV10 is usually too narrow, so it needn't be nearer the real one than the gap without."], "values": {"filled_shells": {"La 5d": {"electrons_per_atom": 1.7, "centre_eV": null, "lower_mark_eV": null, "upper_mark_eV": -1.0}, "La 4f": {"electrons_per_atom": 0.2, "centre_eV": -1.55, "lower_mark_eV": -4.4, "upper_mark_eV": -0.5}, "Bi 6s": {"electrons_per_atom": 2.0, "centre_eV": -10.03, "lower_mark_eV": -13.4, "upper_mark_eV": -2.7}, "Bi 6p": {"electrons_per_atom": 2.1, "centre_eV": null, "lower_mark_eV": null, "upper_mark_eV": -2.2}, "S 3p": {"electrons_per_atom": 4.7, "centre_eV": -2.17, "lower_mark_eV": -4.4, "upper_mark_eV": -0.7}}, "shares_within_0.3_eV_of_the_valence_band_top_percent": {"S 3p": 85, "Bi 6s": 5, "La 5d": 3, "La 4f": 2, "Bi 6p": 2, "the rest": 3}, "shares_within_0.3_eV_of_the_conduction_band_bottom_percent": {"Bi 6p": 39, "La 5d": 30, "S 3p": 12, "La 4f": 5, "the rest": 14}, "shares_of_the_highest_filled_state_percent": {"S 3p": 90, "Bi 6s": 3, "La 4f": 1, "Bi 6p": 1, "La 5d": 1, "the rest": 3}, "shares_of_the_lowest_empty_state_percent": {"Bi 6p": 57, "La 5d": 15, "S 3p": 8, "La 4f": 1, "the rest": 19}}, "structure": {"cell": {"a": 7.97, "b": 4.048, "c": 8.064, "beta": 93.27}, "sites": [["La", "2e", 0.1256, 0.25, 0.2798], ["Bi", "2e", 0.6529, 0.25, 0.1694], ["S", "2e", 0.1205, 0.25, 0.8942], ["S", "2e", 0.6108, 0.25, 0.8223], ["S", "2e", 0.8198, 0.25, 0.4729]], "relaxed_in": "r²SCAN+rVV10", "starting_structure": "a calculated one from the Alexandria database"}, "ground_state": {"method": "r²SCAN+rVV10", "program": "our DFT code", "energy_above_hull_meV_per_atom": 45, "magnetic_order": "none"}, "notes_on_the_results": {"notes": ["Part of La 5d lies far down, among the s bands, which pull its lower mark down to −12.0 eV, and can pull its centre too, which comes out at −3.56 eV, so neither is given as a value.", "Part of Bi 6p lies far down, among the s bands, which pull its lower mark down to −12.2 eV, and can pull its centre too, which comes out at −4.53 eV, so neither is given as a value.", "The remaining notes are on the crystal's structure and ground state.", "The crystal lies 45 meV per atom above another structure of this formula, one built by analogy with a form of LaTmS₃, in space group P2_1/m too but with its atoms arranged differently."]}, "run_times": {"this_property": ["Our DFT code, r²SCAN+rVV10 single point with density of states (10 atoms, 72 k-points, 686-point k-mesh for the density of states): 28 s on 16 vCPUs (AMD EPYC)."]}}